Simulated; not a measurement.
{"formula": "RbSr(CO3)F", "space_group": "P-6m2", "property": "second-order optical susceptibility", "method": {"name": "r²SCAN perturbation theory to third order, for the electrons at low frequency with the ions held", "program": "The DFT code, with our own scripts for the figures over directions", "known_error": "In our tests on 17 crystals with gaps over 1.5 eV in r²SCAN, a main entry was typically 15% from the one measured with infrared light and at worst 3 times it, in NaNO₂, and small entries were far rougher."}, "notes": ["The response has local fields but no excitons, and keeps r²SCAN's own gap, which is about 4.8 eV on its k-mesh, though a mesh can miss the band edges.", "d is half of χ⁽²⁾, in Voigt's notation with x along a and z along c. Symmetry, and Kleinman's at low frequency, gives the entries that aren't listed, and all change sign in the inverted crystal.", "A powder's d is Kurtz and Perry's root mean square over orientations, which ignores phase matching. The largest d is a size, without its sign.", "Miller's ratio is the powder's d over the cube of the mean linear susceptibility.", "A direction in square brackets is a lattice vector's.", "The remaining notes are on the crystal's structure and ground state.", "The gap in r²SCAN is typically 20 to 30% too narrow, by our tests."], "structure": {"cell": {"a": 5.291, "c": 4.794}, "sites": [["Rb", "1a", 0, 0, 0], ["Sr", "1d", "1/3", "2/3", 0.5], ["C", "1f", "2/3", "1/3", 0.5], ["O", "3k", 0.8073, 0.1927, 0.5], ["F", "1c", "1/3", "2/3", 0]], "relaxed_in": "r²SCAN", "starting_structure": "a measured one from the Crystallography Open Database"}, "values": {"powder_d_pm_per_V": 1.38, "largest_d_with_pump_and_harmonic_polarised_alike_pm_per_V": 2.0, "light_polarised_for_that_d": "along [1 −1 0]", "d_pm_per_V": {"d22": 2.0}, "refractive_indices_for_light_polarised": {"across c": 1.554, "along c": 1.45}, "miller_ratio_pm_per_V": 0.613}, "ground_state": {"method": "r²SCAN", "program": "dft", "energy_above_hull_meV_per_atom": 0, "magnetic_order": "none"}, "run_times": {"this_property": ["r²SCAN DFPT Raman tensors and χ⁽²⁾ with their ground state (7 atoms, 36 k-points, 5×5×5 k-mesh for the density and further k-points of its own for the field's response): 18 s on 16 vCPUs (Intel Xeon)."]}}